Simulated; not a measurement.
{"formula": "HfTe2", "space_group": "P-3m1", "property": "Seebeck coefficient against doping and temperature", "of": {"carriers": "holes"}, "method": {"name": "Boltzmann equation at a constant relaxation time, on r²SCAN's bands with spin–orbit coupling and without rVV10", "program": "The DFT code and BoltzTraP2 26.3.1", "known_error": "In our tests on six undoped semimetals at 300 K, it had the wrong sign in four, and missed the measured coefficients by 9 to 177 μV/K. Our only test on a doped crystal whose bands overlap by over 0.1 eV in r²SCAN was Cu₃SbSe₄, which is really a semiconductor, and there it missed measured coefficients by up to 340 μV/K."}, "notes": ["BoltzTraP2 interpolated the bands from 792 k-points that symmetry leaves distinct, and misses further points near the edges by about 1 meV.", "Each mass is that of one parabolic band with as many holes and the same conductivity or Seebeck coefficient. Those are of the holes alone, and count the undoped crystal's own among them.", "The values without an axis are for grains of all orientations side by side.", "While one sign of carrier conducts, the coefficient depends on how the relaxation time changes with energy, and not on its length. The second set of values has scattering in proportion to the density of states, which in doped crystals missed measurements by more, nearly always falling short, and sometimes had the wrong sign. Among undoped semimetals it had the measured sign in CoSi, NbP, NbAs and TaAs, but on r²SCAN's bands not in Fe₂VAl.", "Doping only moves the Fermi level in the static crystal's bands, which is crude at 10²¹ per cm³. Phonon drag and polarons are left out, and whether the crystal can be so doped or so heated isn't calculated."], "caution": "Some of these results are doubtful; see the notes after them.", "structure": {"cell": {"a": 3.977, "c": 6.757}, "sites": [["Hf", "1a", 0, 0, 0], ["Te", "2d", "1/3", "2/3", 0.258]], "relaxed_in": "r²SCAN+rVV10", "starting_structure": "a calculated one from the Materials Project"}, "values": {"net_doping_per_cm3": [1e+18, 1e+19, 1e+20, 1e+21], "seebeck_coefficient_microvolt_per_K": {"300 K": [-23, -23, -20, 15], "600 K": [-38, -37, -32, 27], "900 K": [-43, -42, -36, 30]}, "seebeck_coefficient_with_scattering_by_density_of_states_microvolt_per_K": {"300 K": [16, 16, 19, 0], "600 K": [34, 35, 38, 7], "900 K": [37, 37, 39, 15]}, "seebeck_coefficient_by_axis_microvolt_per_K": {"a": {"300 K": [-26, -25, -22, 14], "600 K": [-44, -43, -38, 24], "900 K": [-51, -51, -45, 26]}, "c": {"300 K": [0, 0, 1, 20], "600 K": [13, 13, 16, 37], "900 K": [30, 30, 33, 50]}}, "conductivity_over_relaxation_time_1e18_per_ohm_m_s": {"300 K": [54, 54, 52, 63], "600 K": [58, 58, 55, 63], "900 K": [63, 63, 61, 65]}, "conductivity_over_relaxation_time_by_axis_1e18_per_ohm_m_s": {"a": {"300 K": [73, 73, 69, 78], "600 K": [78, 77, 74, 79], "900 K": [85, 84, 82, 82]}, "c": {"300 K": [17, 17, 17, 31], "600 K": [18, 18, 18, 30], "900 K": [19, 19, 20, 31]}}, "undoped_seebeck_coefficient_microvolt_per_K": {"300 K": -23, "600 K": -38, "900 K": -43}, "undoped_seebeck_coefficient_with_scattering_by_density_of_states_microvolt_per_K": {"300 K": 16, "600 K": 34, "900 K": 37}, "undoped_seebeck_coefficient_by_axis_microvolt_per_K": {"a": {"300 K": -26, "600 K": -44, "900 K": -51}, "c": {"300 K": 0, "600 K": 13, "900 K": 30}}, "undoped_conductivity_over_relaxation_time_1e18_per_ohm_m_s": {"300 K": 54, "600 K": 58, "900 K": 63}, "undoped_conductivity_over_relaxation_time_by_axis_1e18_per_ohm_m_s": {"a": {"300 K": 73, "600 K": 78, "900 K": 85}, "c": {"300 K": 17, "600 K": 18, "900 K": 19}}, "undoped_carriers_of_each_sign_per_cm3": {"300 K": 3.2e+20, "600 K": 3.7e+20, "900 K": 4.3e+20}, "fermi_level_below_the_valence_band_top_eV": {"300 K": [0.44, 0.44, 0.46, 0.71], "600 K": [0.45, 0.46, 0.47, 0.7], "900 K": [0.47, 0.47, 0.49, 0.7]}, "conductivity_mass_in_electron_masses": {"300 K": [0.29, 0.29, 0.3, 0.45], "600 K": [0.31, 0.31, 0.32, 0.46], "900 K": [0.34, 0.34, 0.35, 0.47]}, "seebeck_mass_in_electron_masses": {"300 K": [0.38, 0.38, 0.39, 0.5], "600 K": [0.4, 0.4, 0.41, 0.51], "900 K": [0.43, 0.43, 0.43, 0.52]}, "highest_power_factor_over_relaxation_time_1e10_W_per_m_K2_s": {"300 K": 1.4, "600 K": 4.4, "900 K": 5.8}, "doping_at_that_power_factor_per_cm3": {"300 K": 1e+21, "600 K": 1e+21, "900 K": 1e+21}, "seebeck_coefficient_at_that_power_factor_microvolt_per_K": {"300 K": 15, "600 K": 27, "900 K": 30}, "overlap_of_these_bands_eV": 0.56}, "ground_state": {"method": "r²SCAN+rVV10", "program": "dft", "energy_above_hull_meV_per_atom": 0, "magnetic_order": "none"}, "notes_on_the_results": {"notes": ["The undoped crystal's own electrons and holes change the coefficient by 10 μV/K or more up to 10²⁰ per cm³ at 300 K, up to 10²⁰ at 600 K and up to 10²¹ at 900 K, and the second set's often at heavier doping and lower temperature too. Those values, of which some even have their sign reversed, hang on the overlap, and on giving electrons and holes the same relaxation time. r²SCAN can close a real gap. HSE06 gives these bands no gap.", "The bands have an overlap of 0.56 eV, against an overlap of 0.22 eV without spin–orbit coupling. A narrow gap or an overlap can change much with the method, and these results with it.", "Within 0.3 eV of their top, the valence bands have maxima at Γ (one valley) and at Γ (one valley, 0.19 eV lower).", "If the real crystal has a gap, even HSE06 may leave it too narrow or closed, since the structure was relaxed without one, which can move the bonds that set it.", "The undoped values hang on the overlap, and the coefficient above all on the assumption that electrons and holes have the same relaxation time. At 300, 600 and 900 K the two sets disagree even in its sign, so the bands alone don't settle it.", "The highest power factor is sought among the dopings of 10¹⁷ to 10²¹ per cm³ that give the coefficient the carriers' own sign, and leave the Fermi level within 0.5 eV of the overlap. At 300, 600 and 900 K it is still rising at one of those limits. At 300, 600 and 900 K its coefficient is under 100 μV/K in size, so the carriers' own conduction of heat would leave a poor thermoelectric.", "The remaining notes are on the crystal's structure and ground state.", "Spin–orbit coupling takes the ground state's density of states at the Fermi level from 0.12 to 0.21 per eV per atom."]}, "run_times": {"this_property": ["r²SCAN single point, 2 runs (3 atoms): 2 s (144 k-points) and 14 s (2,890 k-points) on 4 vCPUs (AMD EPYC).", "r²SCAN single point with band energies, 2 runs (3 atoms, 576 k-points): 9 s (bands at 21 k-points) and 11 s (bands at 320 k-points) on 4 vCPUs.", "r²SCAN single point with band energies (3 atoms, 576 k-points, bands at 943 k-points): 11 s on 16 vCPUs (AMD EPYC).", "r²SCAN+SOC single point with band energies, 4 runs (3 atoms, 648 k-points): from 21 s (bands at 54 k-points) to 43 s (bands at 248 k-points) on 16 vCPUs, summing to 2.2 min.", "BoltzTraP2, band interpolation and Boltzmann transport (3 atoms, 6 bands, 792 irreducible k-points): 38 s on 4 vCPUs (Intel Xeon).", "BoltzTraP2, band interpolation and search for valleys (3 atoms, 6 bands, 792 irreducible k-points): 34 s on 4 vCPUs (Intel Xeon).", "Together these used 45 vCPU-minutes."]}}